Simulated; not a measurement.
{"formula": "MnInO3", "space_group": "P6_3cm", "property": "surface energy and band edges", "of": {"face": "(1 0 -1 0)", "termination": "O, with MnInO at 0.13 Å, O at 0.25 Å and MnInO3 at 1.84 Å beneath it as cut"}, "method": {"name": "r²SCAN+U (U = 1.7 eV on Mn) on a slab", "program": "dft", "known_error": "Magnets with a gap are untested, and on ten faces of other crystals ionisation energies were on average 0.8 eV too low in r²SCAN and 0.4 eV off in HSE06, and up to 1.7 and 1.1 too low. No slab in those tests had a U."}, "notes": ["The slab was started in the crystal's magnetic order, and no other was tried at the face.", "The moments are sizes, for each element's outermost atoms, however deep those lie. Each is within a sphere whose radius is about 0.4 of its atom's shortest bond, so a change in that bond at the face changes the value by that alone.", "The cut breaks 11.8 In–O (2.20 to 2.21 Å) and 5.9 Mn–O (1.97 to 1.98 Å) bonds per nm², for the two new faces together.", "In the slab's middle, the orbitals that have a U started from the crystal's own filling. Near its faces they went on from a thinner slab's, which had started from that too. The free atoms were slightly shaken. The outer ions' other fillings weren't searched, and one may lie lower.", "The slab is bare and stoichiometric. A learned potential (PET-OMat) chose its cut and starting positions, from which r²SCAN+U relaxed it, with its middle held. A reconstruction may have been missed.", "The remaining notes are on the crystal's structure and ground state.", "In our tests on oxides, the gap in r²SCAN with a U missed measured ones by 0.5 eV on average, and was about as often too wide as too narrow.", "r²SCAN+U can choose the wrong magnetic order, or give one to a crystal that really has none."], "caution": "Some of these results are doubtful; see the notes after them.", "structure": {"cell": {"a": 5.912, "c": 11.477}, "sites": [["Mn", "6c", 0.3347, 0, 0], ["In", "2a", 0, 0, 0.228], ["In", "4b", "1/3", "2/3", 0.2634], ["O", "2a", 0, 0, 0.026], ["O", "4b", "1/3", "2/3", 0.4831], ["O", "6c", 0.3097, 0, 0.8348], ["O", "6c", 0.3591, 0, 0.1646]], "relaxed_in": "r²SCAN+U (U = 1.7 eV on Mn)", "starting_structure": "a calculated one from the Materials Project", "slab": {"atoms": 90, "thickness_A": 15.4, "surface_cell": {"a": 5.91, "b": 11.48, "gamma": 90.0}}}, "values": {"surface_energy_J_per_m2": 1.09, "ionisation_energy_eV": 5.53, "electron_affinity_eV": 4.36, "gap_at_face_eV": 1.18, "tensile_surface_stress_averaged_over_directions_N_per_m": 0.8, "outer_atoms_move_out_from_slab_middle_A": {"O": -0.06}, "moment_within_spheres_of_topmost_atoms_μB": {"Mn": 3.21}, "their_moment_within_spheres_in_the_crystal_μB": {"Mn": 3.24}}, "ground_state": {"method": "r²SCAN+U", "program": "dft", "energy_above_hull_meV_per_atom": 0, "magnetic_order": "ferrimagnetic"}, "notes_on_the_results": {"notes": ["A calculation of the band edges in HSE06 failed.", "The surface stress isn't converged with thickness: a thinner slab gives 0.5 N/m.", "The remaining notes are on the crystal's structure and ground state.", "The crystal's relaxation began in space group P-3c1 with 30 atoms in the primitive cell, and didn't keep that symmetry."]}, "run_times": {"this_property": ["The learned potential PET-OMat, first guess at the structure, which DFT may not use (30 atoms): 7 s on 4 vCPUs (AMD EPYC).", "The learned potential PET-OMat, screening and relaxations of candidate slabs, 5 runs: from 13 s (at most 96 atoms) to 5.8 min (at most 200 atoms, 8 faces) on 16 vCPUs (AMD EPYC), summing to 15 min.", "r²SCAN+U relaxation in a fixed cell, 9 runs (spin-polarised): from 56 s (30 atoms, 36 k-points, 5 steps) to 12 min (180 atoms, 4 k-points, cell with vacuum, 6 steps) on 16 vCPUs (Intel Xeon), summing to 38 min.", "r²SCAN+U relaxation in a fixed cell (270 atoms, 4 k-points, spin-polarised, cell with vacuum, 6 steps): 13 min on 32 vCPUs (Intel Xeon).", "r²SCAN+U single point, 14 runs (spin-polarised): from 23 s (30 atoms, 40 k-points) to 26 min (270 atoms, 4 k-points, cell with vacuum) on 16 vCPUs, summing to 88 min.", "r²SCAN+U single point with band energies, 3 runs (spin-polarised): from 24 s (30 atoms, 24 k-points, bands at 1 k-point) to 19 min (180 atoms, 9 k-points, bands at 14 k-points, cell with vacuum) on 16 vCPUs (Intel Xeon), summing to 29 min.", "r²SCAN+U single point with band energies (270 atoms, 6 k-points, bands at 14 k-points, spin-polarised, cell with vacuum): 38 min on 32 vCPUs (Intel Xeon).", "HSE06 single point with band energies (30 atoms, 24 k-points, bands at 1 k-point, spin-polarised): 3.4 min on 16 vCPUs (Intel Xeon).", "HSE06 single point (120 atoms, 4 k-points, spin-polarised, cell with vacuum): 3.5 h on 32 vCPUs (Intel Xeon).", "HSE06 single point, unfinished (60 atoms, 6 k-points, spin-polarised, cell with vacuum): 20 h on 16 vCPUs (Intel Xeon).", "Together these used 504 vCPU-hours.", "These runs were for 3 cuts of its faces together."]}}